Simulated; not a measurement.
{"formula": "La2HgO4", "space_group": "C2/m", "property": "electric field gradients and quadrupole couplings", "method": {"name": "r²SCAN", "program": "dft", "known_error": "These runs use's own PAW data, which differ from the ground state's."}, "notes": ["The gradients are for atoms at rest. Vzz is the tensor's principal value of largest size. A coupling is the size of eQVzz/h, for the isotope's tabulated quadrupole moment Q (Stone, IAEA, INDC(NDS)-0833, 2021). A site's number counts its element's sites in the structure's order.", "Spin–orbit coupling is left out, which can move the gradients at and beside Hg. In our tests it moved some heavy elements' by next to nothing, and Bi's in Bi₂Se₃ by over half.", "We haven't compared a gradient at Hg with measurement, so the known error doesn't cover it.", "The remaining notes are on the crystal's structure and ground state.", "The gap in r²SCAN is typically 20 to 30% too narrow, by our tests."], "structure": {"cell": {"a": 14.101, "b": 3.917, "c": 10.386, "beta": 120.31}, "sites": [["La", "4i", 0.1196, 0, 0.4563], ["La", "4i", 0.3401, 0, 0.2017], ["Hg", "4i", 0.3839, 0, 0.8378], ["O", "4i", 0.081, 0, 0.6547], ["O", "4i", 0.2738, 0, 0.3915], ["O", "4i", 0.297, 0, 0.9395], ["O", "4i", 0.463, 0, 0.7256]], "relaxed_in": "r²SCAN", "starting_structure": "a calculated one from the Materials Project"}, "values": {"sites": {"La1": {"Vzz_1e21_V_per_m2": -4.5, "asymmetry": 0.12, "isotope": "139La", "quadrupole_coupling_size_MHz": 22.4, "highest_NQR_line_MHz": 4.8}, "La2": {"Vzz_1e21_V_per_m2": 10.7, "asymmetry": 0.31, "isotope": "139La", "quadrupole_coupling_size_MHz": 53.2, "highest_NQR_line_MHz": 11.3}, "Hg": {"Vzz_1e21_V_per_m2": -70.0, "asymmetry": 0.09, "Vzz_axis": "towards a neighbouring O", "isotope": "201Hg", "quadrupole_coupling_size_MHz": 655, "highest_NQR_line_MHz": 328}, "O1": {"Vzz_1e21_V_per_m2": 0.55, "asymmetry": 0.47, "isotope": "17O", "quadrupole_coupling_size_MHz": 0.343, "highest_NQR_line_MHz": 0.099}, "O2": {"Vzz_1e21_V_per_m2": 1.67, "asymmetry": 0.3, "isotope": "17O", "quadrupole_coupling_size_MHz": 1.03, "highest_NQR_line_MHz": 0.305}, "O3": {"Vzz_1e21_V_per_m2": 12.7, "asymmetry": 0.13, "isotope": "17O", "quadrupole_coupling_size_MHz": 7.89, "highest_NQR_line_MHz": 2.36}, "O4": {"Vzz_1e21_V_per_m2": 12.8, "asymmetry": 0.01, "isotope": "17O", "quadrupole_coupling_size_MHz": 7.89, "highest_NQR_line_MHz": 2.37}}}, "ground_state": {"method": "r²SCAN", "program": "dft", "energy_above_hull_meV_per_atom": 0, "magnetic_order": "none"}, "run_times": {"this_property": ["r²SCAN single point with electric field gradients (14 atoms, 160 k-points): 50 s on 4 vCPUs (Intel Xeon)."]}}